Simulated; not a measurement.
{"formula": "ZnTeO3", "space_group": "Pbca", "property": "dielectric response", "method": {"name": "r²SCAN perturbation theory, at 0 K", "program": "dft", "known_error": "In our tests against measurements, in r²SCAN, electronic permittivities of main-group and closed-shell compounds were typically 4% too high (65 crystals), and static ones under 20 were 4% off (85, mostly measured at room temperature)."}, "notes": ["The indices and the reflectance, at normal incidence, hold well below the gap and above the vibrations, and the polarisability is by Clausius and Mossotti's relation. A single permittivity is a mean over directions, and the single index and the reflectance follow from the mean electronic permittivity. The principal indices are listed lowest first, and the birefringence is their spread.", "Tensors have x along a and y in the plane of a and b, and a Born tensor is that of the atom at its site's listed position, with a row for each direction of the field. An element's sites are numbered in the structure's order.", "The listed frequencies are harmonic, at Γ and transverse, with each degenerate set given once. Stability away from Γ wasn't calculated.", "The values leave out spin–orbit coupling.", "The remaining notes are on the crystal's structure and ground state.", "The gap in r²SCAN is typically 20 to 30% too narrow, by our tests."], "caution": "The crystal's structure or ground state is in some doubt; see the notes after the results.", "structure": {"cell": {"a": 6.343, "b": 12.316, "c": 7.375}, "sites": [["Zn", "8c", 0.1208, 0.09, 0.1099], ["Te", "8c", 0.0903, 0.1433, 0.5619], ["O", "8c", 0.0297, 0.5899, 0.1567], ["O", "8c", 0.1561, 0.5649, 0.5364], ["O", "8c", 0.1954, 0.2245, 0.9734]], "relaxed_in": "r²SCAN", "starting_structure": "a measured one from the Crystallography Open Database"}, "values": {"static_permittivity": 11.8, "electronic_permittivity": 4.0, "ionic_permittivity": 7.76, "refractive_index": 2.0, "principal_refractive_indices": [1.883, 2.041, 2.07], "birefringence": 0.187, "reflectance_below_the_gap": 0.111, "electronic_polarisability_Å3_per_formula_unit": 8.59, "static_permittivity_tensor": [[15.0, 0, 0], [0, 13.6, 0], [0, 0, 6.62]], "electronic_permittivity_tensor": [[4.16, 0, 0], [0, 4.28, 0], [0, 0, 3.55]], "born_charges_e": [{"site": "Zn", "mean": 2.41, "tensor": [[2.56, -0.03, 0.22], [0.01, 2.53, -0.12], [-0.23, -0.01, 2.15]]}, {"site": "Te", "mean": 3.4, "tensor": [[3.64, 0.01, 0.41], [-0.5, 4.11, 0.22], [0.5, 0.12, 2.43]]}, {"site": "O1", "mean": -1.92, "tensor": [[-1.79, 0.43, -0.56], [0.15, -1.73, 0.57], [0.03, 0.15, -2.22]]}, {"site": "O2", "mean": -1.97, "tensor": [[-2.62, -0.63, -0.46], [-0.88, -2.12, -0.09], [0.15, 0.32, -1.17]]}, {"site": "O3", "mean": -1.92, "tensor": [[-1.79, 0.6, 0.31], [0.79, -2.78, -0.49], [0.07, 0.08, -1.19]]}], "infrared_active_frequencies_cm-1": [39, 56, 82, 95, 99, 116, 121, 126, 130, 137, 140, 145, 153, 187, 193, 201, 203, 228, 238, 256, 263, 301, 302, 308, 342, 364, 382, 420, 428, 449, 474, 476, 486, 643, 643, 655, 667, 681, 685, 736, 741, 756], "permittivity_that_each_adds": [0.01, 0.81, 0.03, 1.31, 0.02, 0.38, 0.65, 0.35, 0.03, 0.13, 0.09, 0.07, 0.09, 0.32, 0.14, 0.14, 0.08, 0.46, 0.03, 0.05, 0.34, 0.4, 0.16, 0.01, 0.0, 0.06, 0.01, 0.01, 0.27, 0.15, 0.16, 0.16, 0.02, 0.01, 0.28, 0.09, 0.21, 0.0, 0.11, 0.03, 0.04, 0.02], "other_optical_frequencies_cm-1": [40, 54, 63, 68, 80, 82, 88, 93, 96, 97, 105, 107, 112, 114, 115, 124, 127, 129, 137, 138, 148, 149, 151, 154, 158, 159, 178, 187, 202, 211, 219, 220, 221, 222, 227, 237, 243, 243, 250, 269, 278, 289, 304, 309, 317, 348, 348, 351, 366, 370, 392, 394, 399, 415, 452, 460, 475, 484, 489, 496, 647, 661, 665, 668, 669, 670, 679, 693, 726, 727, 772, 772, 772, 773, 784], "highest_polar_longitudinal_frequency_cm-1": 783}, "ground_state": {"method": "r²SCAN", "program": "dft", "energy_above_hull_meV_per_atom": 0, "magnetic_order": "none"}, "notes_on_the_results": {"notes": ["Of the 7.76 that the ions add to the mean permittivity, 1.31 comes from the vibration at 95 cm⁻¹ (kinetic energy 50% Zn, 34% Te and 16% O), 0.81 from that at 56 cm⁻¹ (51% Zn, 38% Te and 11% O) and 0.65 from that at 121 cm⁻¹ (50% O and 46% Zn). The polar vibrations' mean frequency, weighted by what each adds and taken over inverse squares, is 117 cm⁻¹.", "The lowest optical vibration's kinetic energy is 61% Te, 23% Zn and 15% O, and the highest one's 90% O.", "The structure's symmetry forbids piezoelectricity.", "The remaining notes are on the crystal's structure and ground state.", "Learned potentials relaxed some other structures of this formula and put them higher, and DFT didn't calculate them, so one may still be lower."]}, "run_times": {"this_property": ["r²SCAN DFPT Γ-point phonons, permittivity and Born charges with their ground state (40 atoms, 18 k-points, further k-points of its own for the field's response): 2.5 min on 16 vCPUs (AMD EPYC)."]}}